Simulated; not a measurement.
{"formula": "Yb2Si5N8", "space_group": "Cc", "property": "refractive index and optical absorption", "method": {"name": "r²SCAN by independent particles, moved to HSE06's gap, without excitons, local fields, phonons or spin–orbit coupling", "program": "dft", "known_error": "We have no test on compounds of ytterbium, and in our tests on 54 other crystals with direct gaps over 1.2 eV, it missed the refractive index measured below the gap by 3% on average."}, "notes": ["The onsets share the error of HSE06's gap. In our tests on two compounds of divalent ytterbium, HSE06's gap without spin–orbit coupling was 0.3 and 0.85 eV narrower than the measured one.", "HSE06 puts ytterbium's filled 4f levels too high, so a gap that starts from them is too narrow, and far too narrow with the coupling.", "The remaining notes are on the crystal's structure and ground state.", "r²SCAN binds trivalent Yb too weakly, by about 0.6 eV for each Yb atom beyond its usual error, and divalent YbCl₂ by 0.4, in our tests against measurement.", "r²SCAN puts ytterbium's filled 4f states too high, so the real gap may be much wider than r²SCAN's.", "The ground state's two gaps alone don't show whether spin–orbit coupling has inverted the bands.", "With spin–orbit coupling a gap in r²SCAN is usually too narrow, unless the bands are inverted, so it needn't be nearer the real one than the gap without."], "caution": "Some of these results are doubtful; see the notes after them.", "structure": {"cell": {"a": 14.369, "b": 5.596, "c": 9.671, "beta": 112.22}, "sites": [["Yb", "4a", 0, 0.2354, 0], ["Yb", "4a", 0.109, 0.2462, 0.6986], ["Si", "4a", 0.0564, 0.1973, 0.3513], ["Si", "4a", 0.2535, 0.0035, 0.0607], ["Si", "4a", 0.2543, 0.2902, 0.3145], ["Si", "4a", 0.3543, 0.4985, 0.1239], ["Si", "4a", 0.3611, 0.2081, 0.8664], ["N", "4a", 0.128, 0.0113, 0.4944], ["N", "4a", 0.1295, 0.3438, 0.2693], ["N", "4a", 0.2929, 0.0156, 0.4119], ["N", "4a", 0.2943, 0.2588, 0.1669], ["N", "4a", 0.3028, 0.2469, 0.6736], ["N", "4a", 0.333, 0.4873, 0.9327], ["N", "4a", 0.4798, 0.4966, 0.7166], ["N", "4a", 0.4857, 0.1391, 0.9296]], "relaxed_in": "r²SCAN", "starting_structure": "a guess, made by putting other elements into another crystal's structure, and relaxing or resizing it with learned potentials"}, "values": {"refractive_index_at_long_wavelengths": 2.14, "electronic_permittivity": 4.56, "refractive_index_at_589_nm": 2.29, "refractive_index_at_589_nm_by_polarisation": {"nearly perpendicular to the bc plane": 2.24, "at 8° from c": 2.32, "along b": 2.32}, "birefringence_at_long_wavelengths": 0.042, "birefringence_at_589_nm": 0.081, "abbe_number": null, "onset_of_direct_absorption_at_1_per_μm_eV": 2.29, "onset_above_band_gap_eV": 0.13, "onset_of_direct_absorption_at_10_per_μm_eV": 2.96, "direct_absorption_at_589_nm_per_μm": 0, "efficiency_of_an_ideal_solar_cell_0.5_μm_thick_by_direct_absorption_percent": 15.9}, "ground_state": {"method": "r²SCAN", "program": "dft", "energy_above_hull_meV_per_atom": 1, "magnetic_order": "none"}, "notes_on_the_results": {"notes": ["The shift to HSE06's gap, of 1.80 eV, is probably set by d or f levels. It would then be false for the other transitions, and this spectrum far from the real one.", "Every transition is moved up by 1.80 eV, which makes the least direct gap 2.17 eV, as in HSE06. That is also its band gap, to within 0.02 eV.", "The transition across r²SCAN's least direct gap, at Γ, is forbidden or nearly so: its Kane energy 2|p|²/m is under 0.01 eV. No transition at that point up to 3.0 eV higher has a mean Kane energy of 1 eV.", "Some polarisation reaches 1 per μm at 2.25 eV, and at 2.39 eV all of them do, a spread of 0.14 eV. The first polarisation lies nearly perpendicular to the ab plane and the last nearly perpendicular to the bc plane, 80° apart.", "Up to 9 eV, the mean ε₂, smoothed by 0.1 eV, has a peak of 2.6 at 3.3 eV.", "The mean index rises by 0.1992 from 656 to 486 nm, for an Abbe number of 6.5, which doesn't count, since the crystal absorbs at or near those wavelengths.", "Sunlight (AM1.5G) offers 11.3 mA/cm² above the band gap of 2.16 eV, of which a film 500 nm thick on a mirror, with no reflection at its front, absorbs 9.3. With only the radiative loss of a perfect absorber with that gap, a film's efficiency would be 15.9%. That is as uncertain as the absorption near the edge.", "The shift exceeds the gap that it corrects, so the strength of the absorption near the edge is uncertain. r²SCAN misplaces the f levels of Yb, so the transitions from or to them are unreliable.", "Spin–orbit coupling, which is left out, narrows the least direct gap by 0.55 eV, and may move the onsets by as much. The absorption at 589 nm could then be much stronger. A solar cell's efficiency could be far from this one.", "The remaining notes are on the crystal's structure and ground state.", "Learned potentials relaxed some other structures of this formula and put them higher, and DFT didn't calculate them, so one may still be lower."]}, "run_times": {"this_property": ["HSE06 single point with band energies (30 atoms, 50 k-points, bands at 4 k-points): 10 min on 16 vCPUs (Intel Xeon).", "r²SCAN single point with independent-particle optics (30 atoms, 108 k-points, 210 bands, k·p interpolation between the k-points): 73 s on 16 vCPUs (Intel Xeon).", "r²SCAN single point with independent-particle optics (30 atoms, 108 k-points, 1 k-point for the optics, 54 empty bands): 35 s on 16 vCPUs (Intel Xeon).", "Together these used 3.2 vCPU-hours."]}}